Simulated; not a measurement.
{"formula": "BaAg4Al", "space_group": "P-6m2", "property": "orbital make-up of the electronic states", "method": {"name": "r²SCAN, with Löwdin's projections of the states", "program": "our DFT code", "known_error": "In our tests on 61 crystals, our DFT code and VASP agreed within 0.05 eV on a centre and 1 point on a share nine times in ten, but another choice of orbitals often changes a share by 10 to 60% of itself, and typically moves a centre by 0.1 eV, or by 0.3 for an early metal's d and 0.7 for a metal's p."}, "notes": ["Our DFT code projects the states on free atoms' orbitals, made orthogonal by Löwdin's method, and our own script averages over energy, so counts and shares are approximate.", "A shell's centre is the mean energy of the middle 80% of its filled states, over all its element's atoms, and its marks are the means around their 10% and 90% points. Its count includes its share of the bonds, so a formally empty shell has one too.", "Energies are from the Fermi level, and states are counted down to −12 eV, or −17 for Ba 5p and Al 3p. A shell may have gaps between its marks, so its centre is a mean and needn't be a level. Weight in a distant band can pull a mark far out, and the centre too.", "Densities of states are of both spins, and are converged to about 5%, except beside narrow peaks and in dips. Those at the Fermi level are averaged over about 0.1 eV, so beside a steep edge they take in its tail.", "The rest of the states lies in shells that aren't named, such as most elements' outer s, or in no orbital, as between the atoms. Most metals' empty p shells aren't projected on, so their neighbours' counts and shares take in part of that weight.", "The empty d shell of Ba is projected on for the shares, and not for the counts.", "The d shell of Ba is wide enough to take in part of the neighbours' states, so its weight at the Fermi level can be too high.", "These states are calculated without spin–orbit coupling, which would split Ba 5p."], "values": {"filled_shells": {"Ba 5p": {"electrons_per_atom": 6.0, "centre_eV": -14.06, "lower_mark_eV": -14.2, "upper_mark_eV": -13.7}, "Ag 4d": {"electrons_per_atom": 9.8, "centre_eV": -5.05, "lower_mark_eV": -6.1, "upper_mark_eV": -4.0}, "Al 3p": {"electrons_per_atom": 2.8, "centre_eV": -2.53, "lower_mark_eV": -6.1, "upper_mark_eV": -0.5}}, "states_at_the_fermi_level_per_eV_per_atom": 0.48, "mean_states_per_eV_per_atom_in_ranges_from_the_fermi_level": {"−1.5 to 0 eV": 0.36, "−0.3 to 0 eV": 0.31, "0 to 0.3 eV": 0.56, "0 to 1.5 eV": 0.5}, "shares_at_the_fermi_level_percent": {"Ba 5d": 34, "Al 3p": 19, "Ag 4d": 8, "the rest": 39}, "states_at_the_fermi_level_per_eV_per_atom_of_its_element": {"Ba 5d": 0.98, "Ag 4d": 0.058, "Al 3p": 0.55}}, "structure": {"cell": {"a": 5.971, "c": 4.367}, "sites": [["Ba", "1a", 0, 0, 0], ["Ag", "1c", "1/3", "2/3", 0], ["Ag", "3k", 0.5034, 0.4966, 0.5], ["Al", "1e", "2/3", "1/3", 0]], "relaxed_in": "r²SCAN", "starting_structure": "a calculated one, made by putting other elements into a structure from the Materials Project or the Crystallography Open Database and relaxing it with the learned potential PET-OMat"}, "ground_state": {"method": "r²SCAN", "program": "our DFT code", "energy_above_hull_meV_per_atom": 64, "magnetic_order": "none"}, "notes_on_the_results": {"notes": ["Within 1.5 eV of the Fermi level the density of states, per eV and atom and averaged over about 0.1 eV, is highest (0.58) at +1.15 eV. Within 1.5 eV of the Fermi level it is lowest (0.26) at the lower end of that range."]}, "run_times": {"this_property": ["Our DFT code, r²SCAN single point with density of states, 2 runs (6 atoms, 392 k-points, 2,535-point k-mesh for the density of states): 44 to 54 s each on 4 vCPUs (AMD EPYC).", "Of these, the runs added for the analysis of the shells (methods run: r²SCAN) used 2.9 vCPU-minutes.", "Of these, the runs added for the analysis of the Fermi level (methods run: r²SCAN) used 3.6 vCPU-minutes.", "A calculation may also rest on runs that weren't added for it."]}}